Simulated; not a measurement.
{"formula": "MnPd", "space_group": "P4/mmm", "property": "dilute substitutional solute", "of": {"solute": "Cu"}, "method": {"name": "r²SCAN supercell, relaxed in a fixed cell and corrected for its strain", "program": "dft", "known_error": "In pure non-magnetic metals, plain r²SCAN missed 22 measured heats of solution by 0.13 eV on average and up to 0.5, 32 changes of volume by 0.6 Å³ and up to 3.8, with transition metals' the worst, and 18 bindings with a vacancy by 0.07 eV and up to 0.2, and all three heats at saturation were 0.3 to 0.7 eV too high; no compound was checked; no magnet was checked in this functional."}, "notes": ["One atom of Cu took the place of one of Mn or Pd in an antiferromagnetic supercell of 64 atoms that repeats every 10.8 Å, and the atoms were relaxed in the fixed cell. Each of two unlike sites was calculated.", "The remaining notes are on the crystal's structure and ground state.", "r²SCAN can give a metal moments that are too large, or that the real one lacks, and can choose the wrong order.", "r²SCAN's large moments on Mn made several metals' volumes over 5% too large in our tests."], "caution": "The crystal's structure or ground state is in some doubt; see the notes after the results.", "structure": {"cell": {"a": 2.847, "c": 3.626}, "sites": [["Mn", "1a", 0, 0, 0], ["Pd", "1d", 0.5, 0.5, 0.5]], "relaxed_in": "r²SCAN", "starting_structure": "a calculated one from the Materials Project"}, "values": {"replaces": "Mn", "heat_of_solution_from_its_element_eV": -0.36, "chemical_potential_of_the_replaced_atom_for_that_heat_from_its_element_eV": -0.74, "heat_of_solution_at_saturation_eV": -0.34, "change_of_volume_Å3_per_solute_atom": -3.1, "solute_moment_μB": 0.1}, "ground_state": {"method": "r²SCAN", "program": "dft", "energy_above_hull_meV_per_atom": 0, "magnetic_order": "antiferromagnetic"}, "notes_on_the_results": {"notes": ["Its heat of solution on Mn is −0.36 eV, counted from fcc Cu (space group Fm-3m), so dissolving it gives off heat. That is for the growth of the host that favours the solute most, with a chemical potential, counted from the element at 0 K, of −0.74 eV for Mn, in equilibrium with solid Mn₇Pd₉ from the Materials Project. The heat would be 0.38 eV on Pd, in the growth that favours each. So those differences needn't be site preferences. The Cu prefers the site of Mn to that of Pd by 1.47 eV where the host is grown poorest in Mn, and the site of Pd to that of Mn by under 0.01 eV where it is poorest in Pd. At saturation the heat on Mn is −0.34 eV, with chemical potentials, counted from the elements at 0 K, of −0.01 eV for Cu and −0.74 eV for Mn, in equilibrium with solid MnPd₂Cu from OQMD. That heat depends on how stable solid MnPd₂Cu really is, for which only a predicted structure was used. With little or no cost even then, it may dissolve far beyond the dilute limit, or form a compound that isn't listed.", "With the Cu on Mn, relaxing moves the nearest atoms: 8 Pd by under 0.01 Å; 4 Mn by 0.04 Å inwards. The Cu stays on the site, and as nearest neighbours has 8 Pd at 2.70 Å and 4 Mn at 2.81 Å. By the cell's stress and the host's bulk modulus, each atom of Cu would shrink the crystal by 3.1 Å³, or 21% of a mean atom's volume. The Cu has a moment of 0.12 μB. A real solute's may fluctuate or be screened, which this calculation can't show, and its size and heat depend on it. The cell has a net moment of 4.94 μB, along the solute's.", "On Pd the Cu would change the volume by −2.2 Å³, has next to no moment, and has 8 Mn at 2.70 Å and 4 Pd at 2.80 Å.", "No site between the atoms was calculated. Each cell was relaxed again after the Cu had been pushed 0.3 Å off its place, so that no symmetry could hold it. That gained no more than 0.02 eV. A lower form may still have been missed. Zero-point motion and the entropy of vibrations are left out.", "The remaining notes are on the crystal's structure and ground state.", "The crystal's relaxation began in space group Pm-3m with 2 atoms in the primitive cell, and didn't keep that symmetry.", "Against the structure on which the magnetic orders were first compared, the lowest one's relaxation strains the crystal by up to 15.3%."]}, "run_times": {"this_property": ["Choice of a supercell: 4 s on 16 vCPUs (AMD EPYC).", "r²SCAN single point (4 atoms, 2,304 k-points, spin-polarised): 18 s on 4 vCPUs (AMD EPYC).", "r²SCAN single point, 2 runs (4 atoms, 2,304 k-points, spin-polarised): 16 to 17 s each on 4 vCPUs (AMD EPYC).", "r²SCAN single point, 6 runs (64 atoms, spin-polarised): from 26 s (16 k-points) to 4.5 min (144 k-points) on 16 vCPUs (AMD EPYC), summing to 8.9 min.", "r²SCAN relaxation in a fixed cell, 6 runs (64 atoms, 16 k-points, spin-polarised): from 29 s (3 steps) to 2.9 min (4 steps) on 16 vCPUs, summing to 8.4 min.", "Together these used 4.7 vCPU-hours.", "Its runs, timed or not, include those on the perfect crystal, but not any shared ones behind its elements' energies and its competing phases."]}}